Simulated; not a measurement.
{"formula": "Na2AuSb", "space_group": "Cmcm", "property": "electronic permittivity and Born charges", "method": {"name": "HSE06 perturbation theory, with the ions held, on the structure from r²SCAN+rVV10", "program": "dft", "known_error": "In our tests of HSE06 on 19 crystals without moments, the electronic permittivity was typically 2% from the measured one, and at worst 35% too low."}, "notes": ["The structure's stability wasn't tested in HSE06.", "The values leave out spin–orbit coupling.", "The remaining notes are on the crystal's structure and ground state.", "Without spin–orbit coupling, a narrow gap in r²SCAN+rVV10 of a compound of Sb, Te, Hg or Tl can be too wide as well as too narrow.", "With spin–orbit coupling a gap in r²SCAN+rVV10 is usually too narrow, so it needn't be nearer the real one than the gap without."], "caution": "Some of these results are doubtful; see the notes after them.", "structure": {"cell": {"a": 9.181, "b": 7.519, "c": 5.82}, "sites": [["Na", "8g", 0.1784, 0.3365, 0.25], ["Au", "4a", 0, 0, 0], ["Sb", "4c", 0, 0.7019, 0.25]], "relaxed_in": "r²SCAN+rVV10", "starting_structure": "a measured one from the Crystallography Open Database"}, "values": {"electronic_permittivity": null, "refractive_index": null, "principal_refractive_indices": null, "birefringence": null, "reflectance_below_the_gap": null, "electronic_polarisability_Å3_per_formula_unit": null, "electronic_permittivity_tensor": null, "born_charges_e": null}, "ground_state": {"method": "r²SCAN+rVV10", "program": "dft", "energy_above_hull_meV_per_atom": 0, "magnetic_order": "none"}, "notes_on_the_results": {"notes": ["The numbers that follow are only as calculated, and are too unsure to count as results. The response to a field didn't converge with the k-points of our usual mesh, and no finer one was run.", "Electronic permittivity ε∞, with the ions held: 6.55 along a, 10.89 along b and 13.89 along c, with a mean of 10.44. Well below the gap and above the vibrations, the mean gives a refractive index of 3.232, and the birefringence is 1.168.", "Born charges in e, as means over directions: Na +1.19, Au +0.40 (principal values −0.69, −0.44 and +2.33), Sb −2.78 (principal values −3.36, −3.22 and −1.78).", "Where the gap without exact exchange is narrow or closed, as it is here, HSE06's electronic permittivity can be far off."]}, "run_times": {"this_property": ["HSE06 single point (8 atoms, 36 k-points): 13 s on 16 vCPUs (Intel Xeon).", "HSE06 DFPT permittivity and Born charges with their ground state (8 atoms, 36 k-points): 13 min on 16 vCPUs (Intel Xeon).", "Together these used 3.4 vCPU-hours."]}}